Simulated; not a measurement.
{"formula": "SrLaGa3O7", "space_group": "Cmm2", "property": "point defect", "of": {"defect": "La on Sr's site"}, "method": {"name": "HSE06 supercell at one k-point, with the atoms held where r²SCAN left them after a search in PBEsol, and corrected for its size", "program": "VASP 6.6.1, with our DFT code for the band gap and the permittivities, and pydefect 0.10.1 for the correction"}, "notes": ["Charges from +1 to −1 were calculated, in a supercell of 48 atoms whose images lie 9.7 Å apart. There, at one mean-value k-point, away from Γ, VASP relaxed eleven defect structures with PBEsol, and then, with r²SCAN, the best at each charge that the defect held. A relaxation stops, often at its first step in the second functional, once it is predicted to gain under 4 meV more in the first or 8 meV in the second, and that gain is counted. One that runs out of steps may have up to 50 meV left. The size correction (after Kumagai and Oba) uses a static permittivity of 9.1 to 14.4 by axis.", "VASP then ran HSE06 on four of the defect's structures and on the perfect cell, with the atoms held. Those are the states that were stable in r²SCAN or might become so, with any other spin that lay lowest in PBEsol but that neither of the two could hold, and the hybrid hasn't tested any other charge. The valence-band top is the perfect cell's highest level, moved by r²SCAN's step from its k-point to the true top, and the gap of 5.0 eV is HSE06's by our DFT code.", "Where La has a partly filled d or f shell, its levels are less sure, since its structures and spins come from semilocal functionals, and a hybrid too can misplace such a shell.", "This La has its usual valence at a charge of +1, so at −1 the last electrons may be trapped on the host's atoms beside it. Only the nearest neighbours are listed, so longer bonds may be left out.", "The remaining notes are on the crystal's structure and ground state.", "The gap in r²SCAN is typically 20 to 30% too narrow, by our tests."], "caution": "Some of these results are doubtful; see the notes after them.", "structure": {"cell": {"a": 11.395, "b": 11.372, "c": 5.336}, "sites": [["Sr", "4e", 0, 0.1616, 0], ["La", "4d", 0.3364, 0, 0.0173], ["Ga", "4c", 0.25, 0.25, 0.51], ["Ga", "4d", 0.144, 0, 0.4751], ["Ga", "4e", 0, 0.3565, 0.5426], ["O", "2a", 0, 0, 0.3273], ["O", "2b", 0, 0.5, 0.7067], ["O", "4d", 0.1485, 0, 0.8119], ["O", "4e", 0, 0.3683, 0.205], ["O", "8f", 0.1264, 0.2918, 0.7114], ["O", "8f", 0.2158, 0.1241, 0.305]], "relaxed_in": "r²SCAN", "starting_structure": "a calculated one from the Alexandria database"}, "values": {"host_band_gap_eV": 5.04, "stable_charges": null, "transition_levels": [{"charges": "+1/-1", "above_valence_band_eV": null, "below_conduction_band_eV": null}]}, "ground_state": {"method": "r²SCAN", "program": "our DFT code", "energy_above_hull_meV_per_atom": 0, "magnetic_order": "none"}, "notes_on_the_results": {"notes": ["As the Fermi level rises through the gap, the defect's charge seems to go from +1 to −1. (+1/−1) isn't settled: at a charge of 0, the study in r²SCAN, with self-interaction taken out, traps its electron, and the hybrid binds it less than that study does, and by under 0.6 eV if at all, on a structure from that study. Whatever that state's energy, the charges +1 and −1 cross 4.87 eV above the valence-band top and 0.17 eV below the conduction-band bottom, so the donor level is at least that deep. The charge of −1 may not be stable at all, since the state at a charge of 0 may lie lower.", "Counting from the valence-band top, the study from r²SCAN's energies, in the same gap, has (+1/0) at 4.58 eV; (0/−1) unsettled at 4.84 eV. That study's energy at a charge of 0 isn't plain r²SCAN's, whose self-interaction tends to spread a carrier. The trapped electron's energy is taken from its orbital, as calculated in the same structure without that carrier. Not all of that study's levels are settled.", "At a charge of +1, it has 8 O at 2.49 to 2.87 Å, where Sr had 8 O at 2.54 to 2.98 Å. At a charge of −1, it has 8 O at 2.45 to 2.87 Å, where Sr had 8 O at 2.54 to 2.98 Å.", "With self-interaction taken out, the study in r²SCAN traps an electron 0.46 eV from the conduction-band bottom, at a charge of 0. Methods can differ by half an eV or more on such a carrier, even on one structure.", "These further numbers aren't settled. A state at a charge of 0 isn't counted, since a carrier is bound less than in r²SCAN with its self-interaction taken out. If it is counted, then by HSE06's own states, at +1, 0 and −1, (+1/0) lies 0.12 eV inside the conduction band.", "HSE06 often makes so wide a gap too narrow, by a few tenths of an eV or, in the widest, by over 2 eV, so levels may lie further from one edge or both than is given, and one just inside the true gap may be missed."], "on_the_method": {"known_error": "This sort of defect wasn't checked systematically, but donors' levels deeper than 0.1 eV were 0.3 eV from measured ones on average, and anion vacancies' 0.5 eV."}}, "run_times": {"this_property": ["Our DFT code, r²SCAN single point (24 atoms, 24 k-points): 16 s on 4 vCPUs (AMD EPYC).", "Our DFT code, HSE06 single point with band energies (24 atoms, 16 k-points, bands at 1 k-point): 93 s on 16 vCPUs (AMD EPYC).", "Our DFT code, r²SCAN single point with band energies (24 atoms, 54 k-points, bands at 4 k-points): 26 s on 4 vCPUs (AMD EPYC).", "Our DFT code, r²SCAN DFPT Γ-point phonons, permittivity and Born charges with their ground state (24 atoms, 24 k-points, further k-points of its own for the field's response): 74 s on 16 vCPUs (AMD EPYC).", "pydefect, finite-size charge corrections, 18 runs: 1 to 3 s each on 4 vCPUs, summing to 35 s.", "Its runs, timed or not, include those on the perfect crystal, and the semilocal search for the defect's structures."]}}